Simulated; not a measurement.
{"property": "migration barrier of a dopant or an impurity", "host": "Si2N2O", "host_structure": "orthorhombic", "guest": "Ge", "defect": "interstitial Ge", "charge": 2, "unpaired_electrons": 0, "choice_of_charge": "A rough first look in r²SCAN tried the charges +4, +2 and 0, and set aside +4, for which it had no lowest form that held its carriers. This one was taken as the lowest of the rest over part of the gap. It needn't be the stable one at a given Fermi level.", "definition": "The highest point of the lowest path that was found on which the guest can travel without end in at least one direction, counted from the defect's lowest form (a form is a relaxed local minimum), at a fixed charge and spin. As for diffusion in equilibrium, the path needn't pass through that form, though a guest that starts there has to get out of it first. The guest may take a host atom's site while that atom stays beside it (within 3.3 Å for the lowest form, unless the path has a lower one, and about 4.7 Å on the way, or 0.3 Å more in the larger cell). It leaves out the energy to form the defect, and any trapping at others.", "method": "Plane-wave PAW DFT in our DFT code, on the host's r²SCAN lattice, with the supercell fixed and all atoms free. Forms were relaxed from many starts and joined by climbing-image elastic bands, in r²SCAN at 420 eV, in 80 sites with one mean-value k-point. The search then went on from its low forms and hops in 240 sites with the Γ point. In all it took 87 relaxations and 38 bands in r²SCAN. r²SCAN's barrier is from single points on the deciding structures, at 520 eV with one mean-value k-point. HSE06's adds to each of those the change from r²SCAN to HSE06 in the 80-site cell, where both relaxed the forms and the bands. HSE06 had no search of its own. The barrier has no spin polarisation. Single points at 420 eV, with the searches' k-points, then tested the lowest form and the highest saddle against r²SCAN's triplet and, if that lay under 2.5 eV above, against a start with opposite spins. Warnings about magnetism can come from those. A charged cell has a uniform background, and no correction, which would nearly cancel in a barrier. There is no zero-point, thermal, spin–orbit or added dispersion term.", "known_errors": "Against measured barriers of interstitials, r²SCAN missed 13 in covalent semiconductors, mostly silicon, by 0.11 eV on average (at worst 0.75 too low); 5 of H, Li and He in TiO₂, SnO₂ and In₂O₃ by 0.42 eV on average (at worst 1.15 too low); and 10 loosely measured ones, most in nitrides, by 0.43 eV on average (at worst 1.15 too low). HSE06 did about as well. None was of a halogen or in HfO₂, ZrO₂ or Al₂O₃, and a measured barrier can include trapping or be along a harder direction. The search can miss a lower form or path. A second one, with other random starts and twice the effort, moved 3 of 97 barriers by over 0.1 eV. VASP, on the same structures, came within 0.02 eV of 18 r²SCAN barriers of closed-shell defects in hosts with a gap, on average, and 0.11 at worst.", "migration_barrier_eV": {"r2SCAN": 0.69, "HSE06": 0.7}, "r2SCAN_barrier_is_for_travel": "along [0 0 1]", "directions": {"about": "These are r²SCAN's as relaxed, and those by extent count from form A. Directions and planes are in the conventional cell, and stand for their equivalents, which together may span more dimensions than one path does. All but the lowest had a lighter search, and so are upper bounds.", "r2SCAN_barriers_by_extent_of_travel_eV": {"along [0 0 1]": 0.69}}, "path": {"about": "Structures and energies here are r²SCAN's as relaxed, before the final single points, and energies count from form A. A letter stands for all of a form's copies by symmetry, and a hop may be taken either way. Up to five of the lowest forms are listed, with those on the path. Other atoms than those named may lie well off their sites.", "forms": {"A": {"r2SCAN_energy_eV": 0.0, "is": "Ge between the sites. Nearest to the guest are 2 N at 2.32 Å and 3 O at 2.35 to 2.51 Å."}, "B": {"r2SCAN_energy_eV": 3.55, "is": "Ge on a site of Si, with a displaced Si atom 2.9 Å from it. Nearest to the guest are 3 N at 1.76 to 1.86 Å and 1 O at 1.83 Å."}, "C": {"r2SCAN_energy_eV": 4.63, "is": "Ge between the sites, with a displaced Si atom 3.2 Å from it. Nearest to the guest are 2 N at 1.99 to 2.04 Å, 1 O at 2.03 Å and 1 N at 2.39 Å."}}, "hops": [{"hop": 1, "between": ["A", "A"], "largest_moves": "Ge by 2.9 Å", "r2SCAN_energies_along_it_eV": [0.0, 0.38, 0.69, 0.56, 0.29, 0.08, 0.0], "is_the_highest": true}], "a_sequence_of_hops_that_repeats": [1], "at_the_highest_saddle": "Nearest to the guest are 1 O at 1.95 Å and 1 O at 2.43 Å."}, "r2SCAN_as_relaxed_by_sites_in_the_supercell_eV": {"80": 0.62, "240": 0.69, "80, for the larger cell's form and saddle": 0.62}, "structures": {"about": "The cells are the host's r²SCAN ones. The atoms are those within 4.5 Å of the guest, in Å from it, as r²SCAN relaxed them. The saddle needn't lie beside the lowest form.", "space_group": "Cmc2_1 (36)", "conventional_cell_ang": [[8.884, 0.0, 0.0], [0.0, 5.501, 0.0], [0.0, 0.0, 4.856]], "supercell_ang": [[8.884, 11.003, 0.0], [8.884, -11.003, 0.0], [8.884, 0.0, -14.568]], "lowest_form": ["Ge 0.00 0.00 0.00", "N -1.91 -1.22 -0.50", "N 1.91 -1.22 -0.50", "O 0.00 -0.72 -2.23", "O 0.00 -0.81 2.31", "O 0.00 2.51 -0.04", "N -2.45 1.48 -0.53", "N 2.45 1.48 -0.53", "Si -2.94 0.01 0.25", "Si 2.94 0.01 0.25", "Si -1.62 -1.12 -2.24", "Si 1.62 -1.12 -2.24", "O 0.00 -3.01 0.00", "N -2.47 0.15 1.89", "N 2.47 0.15 1.89", "Si -1.59 -2.80 0.25", "Si -1.60 2.80 0.23", "Si 1.60 -2.80 0.25", "Si 1.60 2.80 0.23", "Si -1.60 -1.13 2.67", "Si 1.60 -1.13 2.67", "N -1.96 -2.62 1.91", "N 1.96 -2.62 1.91", "N -2.50 0.14 -2.96", "N 2.50 0.14 -2.96", "N -1.94 2.90 1.90", "N 1.95 2.90 1.90", "Si -2.86 1.66 -2.22", "Si 2.86 1.66 -2.22", "Si -2.87 1.66 2.67", "Si 2.87 1.66 2.67", "N -1.92 -2.62 -2.96", "N 1.92 -2.62 -2.96", "O -4.47 -0.35 -0.04", "O 4.47 -0.35 -0.04"], "highest_saddle": ["Ge 0.00 0.00 0.00", "O 0.00 -1.64 1.06", "O 0.00 1.84 -1.59", "N 2.34 -0.61 0.43", "N -2.34 -0.61 0.43", "N -1.88 2.10 0.43", "N 1.88 2.10 0.43", "Si 1.67 -1.98 1.27", "Si -1.67 -1.98 1.27", "Si 1.61 2.06 -1.28", "Si -1.61 2.06 -1.28", "Si 2.86 -0.77 -1.25", "Si -2.86 -0.77 -1.25", "Si 2.86 0.89 1.22", "Si -2.86 0.89 1.22", "N -2.46 0.74 -1.98", "N 2.46 0.74 -1.98", "N 1.90 -2.01 -1.96", "N -1.90 -2.01 -1.96", "O 0.00 1.63 3.35", "N 2.48 0.72 2.88", "N -2.48 0.72 2.88", "N 1.98 -3.42 0.45", "N -1.98 -3.42 0.45", "Si 1.58 -3.55 -1.23", "Si -1.58 -3.55 -1.23", "N 1.99 -2.05 2.91", "N -1.99 -2.05 2.91", "O 0.00 3.97 0.95", "O 0.00 -3.86 -1.41", "Si -1.57 3.65 1.21", "Si 1.57 3.65 1.21", "O 0.00 -1.52 -3.90", "Si 1.57 -1.87 -3.67", "Si -1.57 -1.87 -3.67", "Si 1.57 1.97 3.64", "Si -1.57 1.97 3.64"]}, "warnings_in_any_run_including_those_set_aside": {"cutoff_below_recommended": "The cutoff of 420 eV is below the recommended 500 eV.", "neb_end_point": "The last end point is at least 3.622 eV higher than another geometry on the same side of the energy maximum, so the barrier from this end point is underestimated."}, "run_times": ["a first look at one charge, with several r²SCAN relaxations side by side, in our DFT code (81 atoms): 111 s on 16 vCPUs (AMD EPYC).", "a stretch of the search, which is many r²SCAN relaxations and elastic bands, in our DFT code, 2 runs (81 to 241 atoms): 1,495 to 3,654 s each on 16 vCPUs (AMD EPYC).", "r²SCAN single point, in our DFT code, 2 runs (81 atoms): 10 to 14 s each on 16 vCPUs (AMD EPYC).", "r²SCAN single point, at the higher cutoff and on the finer mesh, in our DFT code, 2 runs (241 atoms): 41 to 48 s each on 16 vCPUs (AMD EPYC).", "relaxations in r²SCAN and then in HSE06, in our DFT code (81 atoms): 51 s on 16 vCPUs (AMD EPYC).", "elastic bands in r²SCAN and then in HSE06, with their ends' relaxations, in our DFT code (81 atoms): 274 s on 16 vCPUs (AMD EPYC).", "HSE06 single point, in our DFT code (81 atoms): 38 s on 16 vCPUs (AMD EPYC).", "r²SCAN single points that test a closed shell against spin-polarised states, in our DFT code, 3 runs (81 to 241 atoms): 38 to 131 s each on 16 vCPUs (AMD EPYC)."]}